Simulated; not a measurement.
{"material": "amorphous SiO₂/largely crystalline HfO₂ with an oxide layer of 50% Ba and 50% Li", "family": "dipole layers between amorphous silica and largely crystalline hafnia", "design": {"dopant": "Li", "codopant": "Ba", "share": 50}, "added_cations_1e14_per_cm2": {"Ba": 3.63, "Li": 3.63}, "method": "Learned potentials made this structure. NEP89 quenched the two films, and PET-MAD relaxed them, and then, with every mass set to 25 u, melted the middle of the stack at 5000 K, held it at 3200 K for 4.5 ps, cooled it to 1400 K in 9 ps and then to 100 K, and relaxed it. r²SCAN at 500 eV (PAW, Γ point, dipole correction) then relaxed it for up to 12 steps, towards 0.12 eV/Å. Atoms tagged 0 stayed where the potentials put them, and those tagged 2 moved as one body. The undoped stacks' and crystalline oxides' values were calculated beforehand in the DFT code, with the same PAW files. A threshold shift is the vacuum step of a blank, which is the same stack with a layer of HfO₂, less this stack's.", "check_against_measurements": "This method missed its check: for six elements, differences between mean shifts were 0.32 V off, where 0.25 was allowed and predicting no change gives 0.44. That supports a large change's direction, and not its size. The other quantities are unchecked. No measured shift was compared for Ba. No measured shift was compared for Li.", "limits": "There is no silicon channel, gate metal or fixed charge, and the layer was put at the interface by hand. The potentials have no explicit long-range electrostatics. PET-MAD's energies favour large dipoles more than r²SCAN's do, so it probably exaggerates differences between layers. The slab's free faces can set its gap. The melt's height is fixed by an assumed volume for each oxide, which the added thickness mostly repeats.", "note": "This is one small glass. Its step scatters from glass to glass by 0.6 to 1.2 V, depending on the layer, so only the mean of many is a prediction. A state's shares are as the DFT code divides it among the atoms, and another division would give other shares.", "zero_of_the_shifts": "The blank only adds HfO₂ to HfO₂, which should shift nothing, yet its vacuum step lies 0.26 ± 0.05 V from that of the stack with no layer, for an unknown cause. So the zero of these shifts is unsure by about that much, and those from the blank were mostly more negative than the measured ones.", "threshold_shift_of_all_cells_V": {"mean": -1.158, "standard_error": 0.077, "cells": 126, "mean_from_the_stack_with_no_layer": -0.893}, "r2SCAN": {"vacuum_step_hafnia_less_silica_eV": 0.808, "slab_gap_eV": 3.198, "highest_filled_state_shares": {"O": 0.92, "Si": 0.0, "Hf": 0.05, "Ba": 0.01, "Li": 0.02}, "lowest_empty_state_shares": {"O": 0.69, "Si": 0.29, "Hf": 0.0, "Ba": 0.01, "Li": 0.01}, "threshold_shift_V": -2.448, "largest_force_left_eV_per_angstrom": 0.088, "dopants": {"Ba": {"effective_coordination_number": 5.4, "oxygen_bond_angstrom": 2.716, "share_of_its_oxygens_on_Si": 0.44, "share_of_its_oxygens_on_Hf": 0.56}, "Li": {"effective_coordination_number": 3.51, "oxygen_bond_angstrom": 1.993, "share_of_its_oxygens_on_Si": 0.4, "share_of_its_oxygens_on_Hf": 0.6}}, "Si_O_Si_bridges": 45, "oxygens_on_one_Si": 6, "O_O_bonds": 0}, "HSE06_on_that_structure": {"vacuum_step_hafnia_less_silica_eV": 0.695, "slab_gap_eV": 4.129}, "structure_from_the_learned_potentials": {"cell_angstrom": [10.5, 10.5, 29.0], "elements": "O O Si O Si O Si O O O O Si O Si O O Si O O O O O O Si O O O O Si O O O Si Si Si O O Si O O Si O Si O O Si Si O O Si O Si Si O Si Si O O O O O O O O O O O Si O O Si Si O O Hf Hf O O O Hf Hf O O O O Hf Hf O Hf O Hf Hf O O O O O O O Hf Hf O O O O O O O O O Hf Hf O O O Hf Hf O O Hf O Hf O O O O Hf O Hf Hf O Hf Hf O O O O O Hf O Hf O O O O O Ba Li O Li Li O Ba O O Ba Li Ba", "tags": "00001100111011010101000000110000100001011011001110101111010001100100101011122122111212212221211121221111211112211212122221222111222112221212122111111111111111", "positions_angstrom": [[2.664, 7.051, 7.704], [5.564, 3.476, 8.176], [6.219, 0.589, 7.206], [2.446, 10.055, 9.116], [5.174, 4.173, 12.011], [8.496, 10.193, 10.486], [6.163, 3.412, 6.675], [1.375, 8.033, 5.672], [6.651, 7.42, 14.388], [6.672, 6.533, 10.186], [9.854, 8.17, 11.894], [8.824, 4.387, 7.493], [4.773, 5.75, 11.846], [6.089, 0.673, 12.546], [7.292, 1.156, 8.318], [0.524, 5.618, 11.62], [5.41, 6.345, 6.182], [4.105, 7.262, 9.95], [6.736, 7.254, 5.872], [0.474, 10.107, 10.501], [0.376, 8.959, 7.923], [8.032, 5.595, 8.173], [9.531, 3.603, 8.734], [0.558, 3.048, 8.756], [3.46, 4.846, 8.754], [6.916, 9.828, 6.471], [4.499, 3.78, 13.357], [6.133, 0.547, 10.862], [0.179, 8.973, 6.325], [4.008, 6.889, 5.488], [3.392, 2.081, 8.776], [5.607, 4.732, 5.858], [0.433, 3.931, 11.754], [7.649, 8.38, 6.663], [3.836, 6.4, 8.631], [9.908, 4.815, 6.353], [5.872, 1.86, 6.209], [9.728, 9.815, 11.532], [5.21, 6.528, 7.78], [1.219, 7.702, 10.087], [7.919, 2.94, 11.959], [7.77, 8.082, 8.274], [5.329, 6.99, 10.988], [9.309, 6.653, 9.952], [9.162, 8.438, 6.026], [3.307, 0.58, 8.153], [7.916, 6.802, 9.209], [6.69, 9.884, 13.373], [9.383, 3.567, 12.161], [0.934, 4.253, 6.247], [1.437, 3.446, 12.862], [4.21, 3.451, 9.04], [7.459, 0.838, 9.97], [4.619, 1.02, 12.986], [1.125, 9.17, 9.347], [5.802, 8.492, 13.564], [0.987, 2.714, 5.626], [4.74, 3.452, 10.576], [1.383, 4.032, 7.777], [1.86, 5.415, 5.614], [4.829, 0.07, 7.902], [0.917, 3.19, 10.328], [7.943, 2.34, 10.424], [2.594, 0.757, 6.698], [7.766, 3.491, 6.694], [7.272, 1.818, 12.906], [0.278, 0.039, 5.818], [2.464, 6.873, 6.084], [5.618, 8.205, 11.932], [0.528, 1.597, 8.007], [0.006, 7.011, 10.943], [1.073, 1.298, 6.477], [2.51, 3.697, 19.374], [9.734, 7.244, 19.773], [9.064, 5.29, 19.292], [2.482, 8.853, 23.092], [1.012, 8.856, 21.698], [4.994, 3.637, 19.888], [8.983, 8.864, 21.491], [2.484, 1.851, 23.091], [8.861, 9.117, 19.162], [10.215, 0.099, 19.885], [7.202, 8.661, 18.208], [1.337, 0.104, 23.512], [2.319, 6.814, 19.302], [2.483, 5.349, 23.089], [10.4, 3.602, 21.976], [2.509, 1.927, 17.583], [7.737, 5.355, 23.076], [3.781, 7.102, 23.461], [5.146, 7.104, 21.986], [3.742, 1.886, 19.278], [3.78, 0.102, 23.466], [7.961, 3.403, 19.007], [2.188, 10.385, 15.792], [3.17, 7.085, 15.873], [8.983, 1.854, 21.494], [4.927, 0.042, 19.808], [1.015, 5.352, 21.693], [5.144, 0.103, 21.988], [3.724, 5.379, 19.446], [6.416, 3.951, 16.095], [7.782, 0.492, 18.893], [4.841, 7.134, 19.944], [3.729, 8.857, 21.506], [1.939, 8.599, 17.721], [0.029, 5.374, 17.92], [4.778, 5.377, 17.827], [5.313, 10.36, 16.168], [6.259, 8.854, 21.692], [5.147, 3.602, 21.985], [1.162, 3.534, 17.93], [10.426, 1.855, 17.721], [6.261, 1.852, 21.699], [10.34, 3.583, 19.835], [10.402, 7.104, 21.974], [3.391, 8.644, 19.389], [9.034, 7.107, 23.444], [6.59, 0.101, 23.51], [7.736, 8.855, 23.077], [8.987, 5.355, 21.491], [3.688, 9.03, 15.992], [1.336, 3.604, 23.512], [9.032, 0.106, 23.454], [3.733, 1.85, 21.505], [2.473, 0.055, 19.271], [1.251, 0.11, 17.633], [4.588, 8.712, 17.845], [7.738, 1.852, 23.081], [10.398, 0.106, 21.978], [3.781, 3.599, 23.461], [5.994, 10.319, 18.058], [9.169, 1.857, 19.352], [6.261, 5.355, 21.691], [6.592, 3.607, 23.507], [1.339, 7.101, 23.507], [7.409, 5.76, 18.384], [9.031, 3.605, 23.447], [1.457, 6.6, 16.787], [3.733, 5.349, 21.505], [6.275, 4.034, 18.004], [1.015, 1.854, 21.696], [6.592, 7.105, 23.505], [5.328, 1.938, 17.998], [1.989, 4.623, 16.457], [4.287, 8.734, 14.077], [4.531, 2.291, 15.492], [6.042, 7.114, 18.384], [0.393, 7.02, 15.283], [0.808, 7.767, 19.103], [6.89, 3.866, 9.721], [9.94, 0.061, 12.894], [2.072, 0.895, 12.955], [6.828, 4.154, 11.848], [9.974, 9.406, 17.54], [9.047, 8.731, 14.986], [6.406, 5.683, 15.318], [2.643, 5.646, 13.835]]}, "structure_after_r2SCAN": {"cell_angstrom": [10.5, 10.5, 29.0], "elements": "O O Si O Si O Si O O O O Si O Si O O Si O O O O O O Si O O O O Si O O O Si Si Si O O Si O O Si O Si O O Si Si O O Si O Si Si O Si Si O O O O O O O O O O O Si O O Si Si O O Hf Hf O O O Hf Hf O O O O Hf Hf O Hf O Hf Hf O O O O O O O Hf Hf O O O O O O O O O Hf Hf O O O Hf Hf O O Hf O Hf O O O O Hf O Hf Hf O Hf Hf O O O O O Hf O Hf O O O O O Ba Li O Li Li O Ba O O Ba Li Ba", "tags": "00001100111011010101000000110000100001011011001110101111010001100100101011122122111212212221211121221111211112211212122221222111222112221212122111111111111111", "positions_angstrom": [[2.664, 7.051, 7.704], [5.564, 3.476, 8.176], [6.219, 0.589, 7.206], [2.446, 10.055, 9.116], [5.114, 4.256, 12.02], [8.499, 10.336, 10.532], [6.163, 3.412, 6.675], [1.375, 8.033, 5.672], [6.634, 7.57, 14.368], [6.638, 6.484, 10.134], [9.837, 8.253, 11.874], [8.824, 4.387, 7.493], [4.736, 5.829, 11.813], [6.128, 0.788, 12.516], [7.292, 1.156, 8.318], [0.53, 5.689, 11.603], [5.41, 6.345, 6.182], [4.109, 7.316, 9.911], [6.736, 7.254, 5.872], [0.447, 10.167, 10.465], [0.376, 8.959, 7.923], [8.032, 5.595, 8.173], [9.531, 3.603, 8.734], [0.558, 3.048, 8.756], [3.46, 4.846, 8.754], [6.916, 9.828, 6.471], [4.346, 3.907, 13.318], [6.113, 0.655, 10.831], [0.179, 8.973, 6.325], [4.008, 6.889, 5.488], [3.392, 2.081, 8.776], [5.607, 4.732, 5.858], [0.436, 4.004, 11.745], [7.649, 8.38, 6.663], [3.836, 6.4, 8.631], [9.908, 4.815, 6.353], [5.872, 1.86, 6.209], [9.742, 9.909, 11.553], [5.21, 6.528, 7.78], [1.204, 7.746, 10.086], [7.905, 3.059, 11.936], [7.77, 8.082, 8.274], [5.331, 7.038, 10.954], [9.288, 6.683, 9.972], [9.162, 8.438, 6.026], [3.307, 0.58, 8.153], [7.911, 6.8, 9.209], [6.775, 9.98, 13.248], [9.364, 3.693, 12.088], [0.934, 4.253, 6.247], [1.402, 3.543, 12.884], [4.21, 3.451, 9.04], [7.453, 0.946, 9.976], [4.691, 1.205, 12.971], [1.106, 9.208, 9.356], [5.86, 8.625, 13.465], [0.987, 2.714, 5.626], [4.76, 3.514, 10.561], [1.383, 4.032, 7.777], [1.86, 5.415, 5.614], [4.829, 0.07, 7.902], [0.927, 3.236, 10.32], [7.864, 2.485, 10.385], [2.594, 0.757, 6.698], [7.766, 3.491, 6.694], [7.334, 1.9, 12.874], [0.278, 0.039, 5.818], [2.464, 6.873, 6.084], [5.72, 8.259, 11.842], [0.528, 1.597, 8.007], [-0.012, 7.077, 10.953], [1.073, 1.298, 6.477], [2.868, 4.032, 19.219], [10.139, 7.577, 19.551], [9.392, 5.614, 19.12], [2.831, 9.172, 22.9], [1.361, 9.175, 21.507], [5.354, 3.978, 19.681], [9.332, 9.183, 21.3], [2.833, 2.17, 22.9], [9.211, 9.429, 18.947], [10.59, 0.401, 19.668], [7.648, 8.998, 17.796], [1.686, 0.423, 23.321], [2.651, 7.151, 19.056], [2.832, 5.668, 22.898], [10.749, 3.921, 21.785], [2.842, 2.266, 17.43], [8.086, 5.674, 22.884], [4.13, 7.421, 23.27], [5.495, 7.423, 21.794], [4.083, 2.22, 19.115], [4.129, 0.421, 23.275], [8.31, 3.717, 18.815], [2.487, 10.737, 15.647], [3.414, 7.372, 15.801], [9.332, 2.173, 21.302], [5.291, 0.282, 19.605], [1.364, 5.671, 21.502], [5.493, 0.422, 21.797], [4.078, 5.724, 19.244], [6.674, 4.192, 15.938], [8.111, 0.776, 18.758], [5.2, 7.456, 19.751], [4.078, 9.176, 21.314], [2.359, 9.022, 17.592], [0.308, 5.625, 17.735], [5.153, 5.728, 17.622], [5.599, 10.639, 15.963], [6.608, 9.174, 21.501], [5.496, 3.922, 21.794], [1.479, 3.862, 17.811], [10.748, 2.181, 17.549], [6.61, 2.171, 21.508], [10.685, 3.886, 19.655], [10.751, 7.423, 21.783], [3.828, 9.017, 19.214], [9.383, 7.426, 23.252], [6.94, 0.42, 23.319], [8.085, 9.174, 22.886], [9.336, 5.674, 21.299], [3.944, 9.314, 15.876], [1.685, 3.923, 23.321], [9.381, 0.425, 23.263], [4.082, 2.169, 21.314], [2.841, 0.425, 19.141], [1.588, 0.484, 17.519], [5.002, 8.988, 17.657], [8.087, 2.171, 22.89], [10.747, 0.425, 21.787], [4.13, 3.918, 23.27], [6.348, 10.626, 17.835], [9.49, 2.168, 19.181], [6.61, 5.674, 21.5], [6.94, 3.926, 23.315], [1.688, 7.42, 23.316], [7.76, 6.087, 18.19], [9.38, 3.924, 23.256], [1.738, 6.977, 16.822], [4.082, 5.668, 21.314], [6.617, 4.335, 17.84], [1.364, 2.174, 21.505], [6.942, 7.424, 23.314], [5.68, 2.211, 17.858], [2.314, 4.989, 16.38], [4.35, 8.978, 13.91], [4.754, 2.534, 15.41], [6.394, 7.442, 18.138], [0.642, 7.354, 15.308], [1.249, 8.39, 19.202], [6.758, 4.028, 9.814], [10.008, 0.143, 12.908], [2.114, 1.016, 13.109], [6.772, 4.239, 11.896], [10.359, 9.717, 17.372], [9.066, 8.814, 15.133], [6.251, 5.994, 15.426], [2.567, 5.841, 13.863]]}, "run_times": ["melt and quench of 2 cells with the learned potential PET-MAD, 64 runs (158 atoms): 1,966 to 4,964 s each on 4 vCPUs (AMD EPYC, Intel Xeon).", "r²SCAN relaxation, 126 runs (158 atoms): 101 to 1,729 s each on 16 vCPUs (AMD EPYC, Intel Xeon).", "HSE06 single point, 4 runs (158 atoms): 410 to 620 s each on 16 vCPUs (AMD EPYC)."]}